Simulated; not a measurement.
{"formula": "BaAg(SeO3)2", "space_group": "C2/c", "property": "phonon spectrum", "method": {"name": "harmonic phonons by finite displacements in r²SCAN", "program": "Our DFT code for the forces and phonopy 4.13 for the interpolation, with our own scripts for the force constants and sums", "known_error": "In our tests of r²SCAN, 11 of 136 crystals with a measured structure had an imaginary mode, and in 7 crystals whose lowest mode was at 20i to 73i cm⁻¹, VASP's lay within 9 cm⁻¹ of it."}, "notes": ["The force constants are from frozen waves at 6 distinct wavevectors, on a superlattice that is at least 13 Å across.", "The zone's boundary is listed only where a wave doubles the cell.", "The dispersion's lines are in the reciprocal axes of the conventional cell, and run from Γ up to the wave that doubles the primitive cell. A point with * is interpolated, which is least sure for the lowest branches, and can make a real mode imaginary. Without the LO–TO splitting, its longitudinal modes may be too low at ζ = 0, and any interpolated point is less sure.", "A negative frequency is an imaginary one.", "Wavevectors q are in the reciprocal axes of the conventional cell. After ≡ comes the shortest equivalent one.", "The remaining notes are on the crystal's structure and ground state.", "r²SCAN can choose the wrong magnetic order, or give one to a crystal that really has none."], "caution": "Some of these results are doubtful; see the notes after them.", "values": {"has_imaginary_modes": true, "most_imaginary_frequency_cm-1": -66, "most_imaginary_at": "q = (1, 0, 0) ≡ (0, 1, 0)", "highest_frequency_cm-1": 856, "optical_frequencies_at_gamma_cm-1": [53, 66, 69, 70, 76, 76, 77, 78, 93, 97, 99, 103, 115, 118, 120, 127, 127, 134, 140, 141, 143, 154, 154, 159, 161, 164, 187, 189, 194, 240, 242, 250, 258, 309, 313, 336, 341, 380, 382, 391, 398, 457, 466, 474, 482, 597, 621, 624, 638, 691, 701, 720, 734, 819, 833, 840, 855], "frequencies_at_zone_boundary_cm-1": {"q = (1, 0, 0) ≡ (0, 1, 0)": [-66, -62, 40, 56, 62, 63, 66, 73, 74, 81, 85, 89, 102, 104, 104, 109, 111, 114, 125, 131, 134, 135, 140, 143, 146, 160, 163, 165, 170, 170, 191, 191, 248, 253, 253, 254, 318, 320, 322, 348, 382, 390, 391, 393, 455, 474, 474, 479, 593, 605, 622, 657, 694, 702, 718, 755, 824, 841, 845, 849], "q = (1, 0, 1/2)": [-48, -48, 61, 61, 63, 63, 73, 73, 81, 81, 84, 84, 95, 95, 103, 103, 114, 114, 124, 124, 128, 128, 141, 141, 151, 151, 159, 159, 172, 172, 201, 201, 239, 239, 270, 270, 324, 324, 330, 330, 383, 383, 395, 395, 453, 453, 490, 490, 607, 607, 626, 626, 696, 696, 731, 731, 828, 828, 853, 853], "q = (1/2, 1/2, 0)": [20, 40, 42, 45, 53, 55, 70, 73, 74, 81, 89, 93, 95, 100, 104, 106, 117, 123, 124, 125, 134, 138, 140, 141, 153, 155, 159, 165, 173, 175, 186, 196, 241, 242, 270, 271, 315, 327, 334, 335, 380, 385, 386, 400, 457, 464, 478, 484, 615, 624, 626, 640, 693, 710, 720, 744, 821, 840, 840, 853], "q = (0, 0, 1/2)": [41, 41, 57, 57, 58, 58, 66, 66, 70, 70, 79, 79, 100, 100, 106, 106, 116, 116, 126, 126, 139, 139, 145, 145, 153, 153, 166, 166, 174, 174, 196, 196, 232, 232, 274, 274, 311, 311, 334, 334, 390, 390, 391, 391, 456, 456, 489, 489, 622, 622, 629, 629, 702, 702, 717, 717, 834, 834, 848, 848], "q = (1/2, 1/2, 1/2)": [41, 50, 51, 53, 60, 67, 70, 72, 75, 78, 82, 89, 96, 100, 102, 103, 115, 123, 123, 124, 134, 136, 139, 140, 150, 150, 154, 167, 168, 187, 188, 204, 235, 245, 255, 259, 318, 319, 328, 335, 375, 384, 400, 400, 453, 464, 486, 492, 600, 609, 626, 633, 701, 704, 721, 722, 827, 836, 846, 853]}, "dispersion_cm-1": {"(ζ, 0, 0)": {"ζ = 0": [0, 0, 0, 53, 66, 69, 70, 76, 76, 77, 78, 93, 97, 99, 103, 115, 118, 120, 127, 127, 134, 140, 141, 143, 154, 154, 159, 161, 164, 187, 189, 194, 240, 242, 250, 258, 309, 313, 336, 341, 380, 382, 391, 398, 457, 466, 474, 482, 597, 621, 624, 638, 691, 701, 720, 734, 819, 833, 840, 855], "ζ = 1/2*": [-14, 33, 44, 55, 61, 63, 64, 65, 75, 76, 84, 84, 95, 100, 101, 109, 119, 119, 124, 126, 131, 140, 142, 144, 152, 157, 160, 170, 171, 175, 185, 197, 241, 243, 267, 271, 314, 329, 332, 335, 381, 384, 387, 401, 456, 465, 478, 483, 615, 624, 626, 644, 696, 707, 707, 753, 821, 837, 841, 855], "ζ = 1": [-66, -62, 40, 56, 62, 63, 66, 73, 74, 81, 85, 89, 102, 104, 104, 109, 111, 114, 125, 131, 134, 135, 140, 143, 146, 160, 163, 165, 170, 170, 191, 191, 248, 253, 253, 254, 318, 320, 322, 348, 382, 390, 391, 393, 455, 474, 474, 479, 593, 605, 622, 657, 694, 702, 718, 755, 824, 841, 845, 849]}, "(0, ζ, 0)": {"ζ = 0": [0, 0, 0, 53, 66, 69, 70, 76, 76, 77, 78, 93, 97, 99, 103, 115, 118, 120, 127, 127, 134, 140, 141, 143, 154, 154, 159, 161, 164, 187, 189, 194, 240, 242, 250, 258, 309, 313, 336, 341, 380, 382, 391, 398, 457, 466, 474, 482, 597, 621, 624, 638, 691, 701, 720, 734, 819, 833, 840, 855], "ζ = 1/2*": [-22, 19, 40, 47, 54, 62, 72, 74, 78, 79, 87, 87, 94, 97, 105, 106, 111, 121, 128, 131, 134, 135, 138, 145, 151, 154, 159, 166, 167, 175, 191, 192, 245, 250, 252, 255, 314, 317, 328, 345, 381, 385, 391, 396, 456, 471, 474, 481, 596, 612, 622, 648, 689, 714, 716, 740, 822, 836, 843, 851], "ζ = 1": [-66, -62, 40, 56, 62, 63, 66, 73, 74, 81, 85, 89, 102, 104, 104, 109, 111, 114, 125, 131, 134, 135, 140, 143, 146, 160, 163, 165, 170, 170, 191, 191, 248, 253, 253, 254, 318, 320, 322, 348, 382, 390, 391, 393, 455, 474, 474, 479, 593, 605, 622, 657, 694, 702, 718, 755, 824, 841, 845, 849]}, "(0, 0, ζ)": {"ζ = 0": [0, 0, 0, 53, 66, 69, 70, 76, 76, 77, 78, 93, 97, 99, 103, 115, 118, 120, 127, 127, 134, 140, 141, 143, 154, 154, 159, 161, 164, 187, 189, 194, 240, 242, 250, 258, 309, 313, 336, 341, 380, 382, 391, 398, 457, 466, 474, 482, 597, 621, 624, 638, 691, 701, 720, 734, 819, 833, 840, 855], "ζ = 1/4*": [30, 31, 53, 59, 60, 64, 65, 69, 76, 77, 81, 82, 93, 95, 108, 108, 114, 115, 126, 133, 137, 137, 142, 145, 154, 154, 162, 165, 170, 174, 196, 198, 225, 246, 259, 270, 311, 312, 334, 340, 379, 384, 392, 402, 457, 459, 484, 485, 610, 619, 629, 633, 694, 706, 714, 729, 826, 834, 841, 854], "ζ = 1/2": [41, 41, 57, 57, 58, 58, 66, 66, 70, 70, 79, 79, 100, 100, 106, 106, 116, 116, 126, 126, 139, 139, 145, 145, 153, 153, 166, 166, 174, 174, 196, 196, 232, 232, 274, 274, 311, 311, 334, 334, 390, 390, 391, 391, 456, 456, 489, 489, 622, 622, 629, 629, 702, 702, 717, 717, 834, 834, 848, 848]}}, "density_of_states": {"bin_width_cm-1": 50, "percent_of_modes": [3, 18, 18, 12, 4, 3, 7, 6, 1, 7, 0, 0, 6, 2, 5, 0, 5, 2], "percent_imaginary": 1.0}, "mean_frequency_cm-1": null, "zero_point_energy_meV_per_atom": null, "vibrational_entropy_J_per_K_mol_atoms": null, "isochoric_heat_capacity_J_per_K_mol_atoms": null}, "structure": {"cell": {"a": 9.138, "b": 10.945, "c": 6.589, "beta": 107.51}, "sites": [["Ag", "4e", 0, 0.0914, 0.25], ["Ba", "4e", 0, 0.6719, 0.25], ["Se", "8f", 0.1999, 0.3675, 0.3335], ["O", "8f", 0.102, 0.1043, 0.5852], ["O", "8f", 0.141, 0.4682, 0.1362], ["O", "8f", 0.1897, 0.2335, 0.1951]], "relaxed_in": "r²SCAN", "starting_structure": "a calculated one from the Alexandria database"}, "ground_state": {"method": "r²SCAN", "program": "our DFT code", "energy_above_hull_meV_per_atom": 105, "magnetic_order": "antiferromagnetic"}, "notes_on_the_results": {"notes": ["No Born charges could be had, so the LO–TO splitting is left out near Γ, and the top of each band of modes may be too low. So may the highest frequency, and any gap between the bands may be too wide or not be real.", "There are imaginary modes at 2 of the 6 wavevectors that were calculated. The lowest calculated mode is 66i cm⁻¹ at the zone-boundary point q = (1, 0, 0) ≡ (0, 1, 0). It has 67% of its kinetic energy on O and 26% on Se. O moves furthest. So the crystal would distort at 0 K, unless zero-point motion prevents it. Heat can make such a structure stable, which harmonic phonons can't show.", "The sums over the modes don't count as values, since they need every mode to be real. With every imaginary mode, which is 1.0% of all, taken as a real one of the same size, the sums over the zone give a mean frequency of 300 cm⁻¹, a zero-point energy of 55.8 meV per atom, and at 298 K an entropy of 27.9 and a heat capacity of 20.1 J/(K·mol of atoms). The lowest gap in the spectrum runs from 205 to 223 cm⁻¹.", "The forces are those of its calculated antiferromagnetic order at 0 K.", "The remaining notes are on the crystal's structure and ground state.", "Without a U, the gap in r²SCAN of a compound with moments on an open d shell can be several times too narrow."]}, "run_times": {"this_property": ["Our DFT code, r²SCAN single point, 139 runs (spin-polarised): from 38 s (20 atoms, 192 k-points) to 7.0 min (40 atoms, 96 k-points) on 16 vCPUs, summing to 8.2 h.", "Our DFT code, PBEsol+U single point, 4 runs (20 atoms, spin-polarised): from 21 s (24 k-points, light settings) to 38 s (36 k-points) on 4 vCPUs (Intel Xeon), summing to 1.9 min.", "Our DFT code, PBEsol+U single point, 2 runs (20 atoms, spin-polarised): 38 s (192 k-points) and 40 s (147 k-points) on 16 vCPUs (Intel Xeon).", "Our DFT code, PBEsol+U search for the lowest filling of the orbitals, 2 runs (20 atoms, 12 k-points, spin-polarised, light settings): 24 to 39 s each on 4 vCPUs (Intel Xeon).", "Our DFT code, PBEsol+U relaxation (20 atoms, 60 k-points, spin-polarised, 8 steps): 57 s on 16 vCPUs (Intel Xeon).", "Our DFT code, PBEsol+U single point with band energies, 3 runs (20 atoms, 147 k-points, spin-polarised): from 15 s (bands at 35 k-points) to 89 s (bands at 131 k-points) on 16 vCPUs, summing to 2.4 min.", "phonopy, phonon spectrum and thermal properties from given force constants (20 atoms): 2 s on 4 vCPUs (Intel Xeon).", "phonopy, phonon density of states from given force constants (20 atoms): 2 s on 4 vCPUs (Intel Xeon).", "phonopy, phonon dispersion from given force constants (20 atoms): 1 s on 4 vCPUs (Intel Xeon).", "Together these used 132 vCPU-hours."]}}